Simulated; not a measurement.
{"film": "amorphous InGaZnO₄ (cooled at 3 K/ps)", "defect": "a proton", "series": "Protons in whole cells of amorphous In–Ga–Zn oxides, from film to film", "method": "Plane-wave PAW DFT in our DFT code, at the one k-point (¼, ¼, ¼) and at the film's own fixed lattice. r²SCAN found the structures, with the middle of a smooth cutoff at 330 eV in the searches and then at 540 eV. HSE06, DD-PBE0 and HISS are single points at those structures, at 510 eV. DD-PBE0 has 1/ε∞ = 0.275 of exact exchange, by the film's calculated ε∞, and HISS is a double range-separated hybrid. An even number of electrons was relaxed without spin, and then tested for a lower magnetic state in r²SCAN, but not in the hybrids. \"HSE06, relaxed\" has each structure converged again in HSE06. The search alone was at the k-point (½, ½, ½). A site is named by the metals about its O in the perfect film. The proton was relaxed from three starts on every O, and from more on the lower ones, with no anneal of the film. The hydride was relaxed in holes throughout the cell, and again about the lowest. A minimum or a hop wasn't kept if its atoms that move over 0.5 Å are 20 or more, and form a chain across the cell, and so join their own images. A glass can relax for good when it's disturbed. So at low or limiting minima the defect was undone and the film relaxed, and any gain of over 0.05 eV was added back there, and at each minimum that is nearer to that film than to the first. That test can miss a gain, so a low site may still owe some of its depth to one. It can also find a gain that a form hadn't taken, which puts that form too high. At −1, H was also searched throughout the cell as a hydroxyl beside two electrons that metals trap, mostly by drawing two metals together as the O between them made way. That search was at (¼, ¼, ¼), and passed over any form whose undoing left the glass itself lower. Each such form has its own correction for images. It had no hops, so how fast it arises is unknown. Hops between those minima were then tried in rounds, the likeliest to carry the flow first, by nudged elastic bands or from guessed saddles, and each saddle was converged and relaxed down both sides. It gets the lesser of their gains, and lies no lower than either. A converged elastic band also joins its own ends, at its top, and a low one that failed to was run longer, with twice the images. A band can step over a narrow saddle or a gain, or pass through a minimum or a hop that spans the cell, and so may join its ends too low. The search paired only minima whose O lie within 3.5 Å in the perfect film, and tried at most two hops between two O. But the film can shift two O together, so a last stage also allowed pairs whose O lie further apart, and any hop that was guessed to be low. It tried those that were likely to lower the way across, in up to six rounds. The long-range barrier is the top of the lowest way that was found from a site to its own periodic image, over the cell's lowest site, without the zero-point energy. The diffusivity D is that of one defect in equilibrium on the whole periodic network, as the mean of three axes. The search aims at the lowest way in any direction, so D is often that of one channel, which repeats from cell to cell. Rates are from harmonic transition-state theory with quantum modes and no thermal expansion, times Skodje and Truhlar's tunnelling factor for a parabolic barrier. A prefactor is one saddle's rate divided by exp(−barrier/kT), so it includes the zero-point energy, which the barrier leaves out. Every method's rate has r²SCAN's prefactor, in which any other mode within 15 cm⁻¹ of zero counts as 15. The modes are the whole cell's, at the search's settings. A site's share of the time includes its vibrations' free energy, and a rate from the lowest site counts only for that site's share. Only the sites and saddles that matter most were converged at 540 eV, and have their own hybrids and modes. The rest keep the search's energies, moved as those moved on average, though a hybrid can reorder them by a few tenths of an eV. A linear fit of ours, of the hybrids' energies to interatomic distances, then picked any further minima of charge +1 that a hybrid might put under the lowest, and up to three of those were converged too. One was passed over if it lay in another relaxed film, or if its own or a neighbour's undoing showed a gain in r²SCAN, or by that fit one of over half its depth in a hybrid. No value is the fit's. It also picked saddles to converge, where their assumed heights made a hybrid's way across seem too low or too high. A step's free energy is never taken as lower than that of either end. Where unconverged minima more than halved D in that way, the weightiest were converged too. A missed hop would make D too low, and a missed deeper site too high. A real film also has rarer and deeper sites than one cell, and other defects that trap, so fewer defects should move more slowly there. A formation energy has the Fermi level at the same method's conduction edge, with the atoms at rest, counts O from ½O₂ and H from ½H₂, and has Kumagai and Oba's correction for a charge's images, as the mean over the cell's converged structures at that charge. The level is the Fermi level at which the lowest forms that were found at the two charges tie, wherever they lie in the cell. It's counted from that edge, so one in the gap is negative. D at the edge is for the Fermi level at the conduction edge, if the proton freely becomes the cell's lowest hydride or, where that was searched, its lowest hydroxyl beside two trapped electrons, which are assumed not to move. It counts H's own three modes in each. A hydride can in fact hop, which may raise it by several decades where the (+1/−1) level is in the gap, while a lower form at −1 would lower it. In, Ga and Zn count as bonded to O within 2.65, 2.35 and 2.5 Å, and to H within 2.45, 2.2 and 2.25. A bond to O is broken or made if it passes that by 0.15 Å on both sides.", "film's_making": "The film is modelled by 8 cubic, periodic and stoichiometric cells of 168 atoms, with no surface and no hydrogen of their own. A learned potential cooled each from a melt, at 3 K/ps from 1,900 to 700 K, at no pressure. r²SCAN relaxed the cells to zero pressure, though a cube keeps a shear stress of about 1 GPa, and aged them: it put a vacancy (neutral, and +2) or a proton at each O, or a hydride beside each metal atom, relaxed, undid that and relaxed again, and kept any form that was over 0.04 eV lower with no O–O or metal–metal bond. A wider search can still find lower ones. A sputtered or ALD film isn't made so, and its structure may differ.", "known_errors": "In six cells of different compositions, r²SCAN's search went on with more starts at every O and about 70% more hops, but within its limits on which minima it pairs. That moved the barrier by at most 0.04 eV (3%), and D at 300 °C by at most 0.4 of a decade. An anneal by a learned potential, of 32 ps at up to 900 K, then led to a deeper site in two, by 0.12 and 0.18 eV (9 and 15% of the barrier, and about a decade in D), or in all six, by up to 0.5, if changes that span the cell count. In 14 cells the lowest site and the two weightiest saddles were converged again in a cell eight times as large, in r²SCAN at the lower cutoff and with no new search. The heights of 27 saddles moved by 0.12 eV (root mean square; 9% of the mean barrier), and by up to 0.3, while 1 didn't converge. None of those cells was of lowered density. Some of a site's depth in a hybrid may be a gain of the film's that r²SCAN lacks. The remaining tests were of single hops in such films. At the full cutoff and with opposite finite differences, 12 hops' r²SCAN prefactors moved by 0.08 of a decade (root mean square; 20%), but the harmonic approximation itself wasn't tested. At the same structures, 31 r²SCAN barriers differed in VASP by 0.05 eV (root mean square; 6%). Against the RPA at the same structures, 36 barriers of defects with H were on average 12% lower in r²SCAN, and 7 to 8% in HSE06 and DD-PBE0, while HISS's scattered by 12%. For 24 of bare vacancies, the root mean square difference was 5% in HSE06 and DD-PBE0, 10% in r²SCAN and 14% in HISS.", "lab_check": "For H⁺ in crystalline In₂O₃, HSE06's diffusivity at 450 °C was 6 times the measured one, within our bar of 30 times, but its activation energy was 44% (0.21 eV) too high, which misses our bar of 25%. In amorphous InGaZnO₄, HSE06's diffusivity (a geometric mean of eight cells) was off from four measured ones by a factor of 12 (from the logarithms' root mean square), within the bar of 30, being about 12 times too low at 100 °C and 19 times too high at 400. Its activation energy was 54% (0.44 eV) over the slope through those four, which misses the bar of 25%, and the other methods' were 46 to 68% over. The search was widened after the first comparison, in which HSE06 had a factor of 14 and 61%. The four are from one study, by way of a later paper's figure, of films rich in H whose ratio we took to be 1:1:1, and don't lie on one line: deuterium's slope up to 200 °C is 0.89 eV, and H's from 300 °C is 1.29. In crystalline ZnO, where we set no bar as measured slopes disagree, HSE06's diffusivity at 300 °C was about 85 times two measured ones, which traps may lower. Models of films' anneals and transistors' drift that were built on like calculations have missed their tests against measurements.", "cell": {"name": "cell 8", "atoms": "In24 Ga24 Zn24 O96", "side_Å": 12.8, "film's_density_g/cm³": 5.88, "defects_per_cm³": "5e+20"}, "search": "432 relaxations and 371 tried hops (11 of them in the last stage) gave 360 minima and 262 saddles that were kept. Of those, 5 sites and 12 tops were converged at 540 eV and kept, which in r²SCAN at 300 °C have 99% of the defect's time and 75% of the resistance. The main ones are given.", "lowest_sites": [{"site": "O 136 (In3Zn)", "hydrogen": [{"nearest_O_Å": 1.04, "next_O_Å": 1.44, "between_those_O_Å": 2.48, "nearest_O's_metals": "In at 2.11 Å (6 O), In at 2.27 Å (6 O), In at 2.35 Å (6 O)", "Bader_charge_e": 0.63}], "film's_change": {"furthest_move": "Zn by 1.51 Å", "move_over_0.5_Å": "1 Zn, 1 In and 1 O", "bonds_broken": "1 In–O and 3 Zn–O", "bonds_made": "1 In–O and 2 Zn–O"}, "over_the_lowest_eV": {"r²SCAN": 0.0, "HSE06": 0.0, "DD-PBE0": 0.0, "HISS": 0.02, "HSE06, relaxed": 0.01}, "share_of_the_defect's_time_in_r²SCAN": {"100 °C": "36%", "400 °C": "27%"}}, {"site": "O 136 (In3Zn)", "hydrogen": [{"nearest_O_Å": 1.045, "next_O_Å": 1.43, "between_those_O_Å": 2.47, "nearest_O's_metals": "In at 2.12 Å (6 O), In at 2.29 Å (6 O), In at 2.30 Å (6 O)", "Bader_charge_e": 0.63}], "film's_change": {"furthest_move": "Zn by 1.52 Å", "move_over_0.5_Å": "1 Zn, 1 In and 1 O", "bonds_broken": "1 In–O and 2 Zn–O", "bonds_made": "1 In–O and 2 Zn–O"}, "over_the_lowest_eV": {"r²SCAN": 0.01, "HSE06": 0.0, "DD-PBE0": 0.0, "HISS": 0.02, "HSE06, relaxed": 0.0}, "share_of_the_defect's_time_in_r²SCAN": {"100 °C": "20%", "400 °C": "17%"}}, {"site": "O 135 (In2Zn)", "hydrogen": [{"nearest_O_Å": 1.079, "next_O_Å": 1.37, "between_those_O_Å": 2.45, "nearest_O's_metals": "Zn at 1.99 Å (4 O), In at 2.13 Å (5 O), In at 2.27 Å (6 O)", "Bader_charge_e": 0.63}], "film's_change": {"furthest_move": "Zn by 1.57 Å", "move_over_0.5_Å": "1 Zn, 1 In and 1 O", "bonds_broken": "1 In–O and 2 Zn–O", "bonds_made": "1 In–O and 2 Zn–O"}, "over_the_lowest_eV": {"r²SCAN": 0.06, "HSE06": 0.05, "DD-PBE0": 0.05, "HISS": 0.08, "HSE06, relaxed": 0.05}, "share_of_the_defect's_time_in_r²SCAN": {"100 °C": "22%", "400 °C": "25%"}}, {"site": "O 136 (In3Zn)", "hydrogen": [{"nearest_O_Å": 1.037, "next_O_Å": 1.45, "between_those_O_Å": 2.48, "nearest_O's_metals": "In at 2.11 Å (6 O), In at 2.27 Å (6 O), In at 2.35 Å (6 O)", "Bader_charge_e": 0.63}], "film's_change": {"furthest_move": "Zn by 1.51 Å", "move_over_0.5_Å": "2 Zn", "bonds_broken": "3 Zn–O", "bonds_made": "2 Zn–O"}, "over_the_lowest_eV": {"r²SCAN": 0.09, "HSE06": 0.04, "DD-PBE0": 0.03, "HISS": 0.0, "HSE06, relaxed": 0.04}, "share_of_the_defect's_time_in_r²SCAN": {"100 °C": "1%", "400 °C": "4%"}}], "lowest_way_across_in_r²SCAN": {"steps": 17, "sites": "O 149 (InGaZn), O 114 (In2Ga), O 159 (InZn3), O 102 (In2Zn2), O 135 (In2Zn), O 131 (In2Zn2), O 108 (InGaZn2), O 149 (InGaZn)"}, "limiting_steps": [{"step": "the proton turns on its O", "top": "a saddle", "sites": ["InGaZn"], "H_moves_Å": 2.54, "film's_change": {"furthest_move": "O by 0.53 Å", "move_over_0.5_Å": "2 O"}, "hydrogen": [{"nearest_O_Å": 0.959, "next_O_Å": 2.51, "between_those_O_Å": 3.02, "nearest_O's_metals": "Ga at 1.84 Å (4 O), Zn at 1.96 Å (4 O)", "Bader_charge_e": 0.55}], "atoms_within_3.5_Å_of_the_moving_H_xyz": "H 0.00 0.00 0.00; O -0.73 -0.07 0.62; Ga 0.01 -0.01 2.31; Zn -2.21 1.09 0.09; In 1.36 -0.88 -1.89; O 1.48 -2.03 -0.02; O 1.81 0.24 2.05; O 0.82 2.71 0.18; O 0.54 0.91 -2.81; O 2.75 0.48 -1.12; In 2.54 1.66 0.62; O -0.28 -2.11 -2.33; Zn 0.24 -2.94 1.19; O -1.85 2.11 -1.55; O 0.01 -1.81 2.78; Zn 2.79 -1.41 1.29; In 0.33 2.83 -1.98", "imaginary_wavenumber_cm⁻¹": 356, "over_the_lowest_site_eV": {"r²SCAN": 1.3, "HSE06": 1.32, "DD-PBE0": 1.31, "HISS": 1.28, "HSE06, relaxed": 1.32}, "prefactor_from_r²SCAN's_lowest_site_THz": {"100 °C": 3.8, "200 °C": 5.1, "300 °C": 6.3, "400 °C": 7.5}, "share_of_the_network's_resistance_in_r²SCAN": {"100 °C": "26%", "400 °C": "16%"}, "sets_the_barrier_in": ["r²SCAN"]}, {"step": "the proton turns on its O", "top": "a saddle", "sites": ["InGaZn"], "H_moves_Å": 1.01, "film's_change": {"furthest_move": "Ga by 0.99 Å", "move_over_0.5_Å": "1 Ga", "bonds_broken": "1 Ga–O", "bonds_made": "1 Ga–O"}, "hydrogen": [{"nearest_O_Å": 0.974, "next_O_Å": 2.01, "between_those_O_Å": 2.69, "nearest_O's_metals": "Zn at 1.99 Å (4 O), In at 2.19 Å (6 O), Ga at 2.33 Å (4 O)", "Bader_charge_e": 0.58}], "atoms_within_3.5_Å_of_the_moving_H_xyz": "H 0.00 0.00 0.00; O 0.60 0.65 0.40; O -1.11 -1.32 1.02; O -1.67 1.09 -0.97; Ga -0.85 0.09 2.14; Zn -0.31 2.32 -0.19; In 2.12 0.37 -1.15; Zn -2.55 -0.56 -0.35; O 0.70 1.50 -2.40; O 1.32 -1.49 -2.18; O 2.70 -1.19 0.31; Ga -1.05 0.88 -2.67; O 0.71 0.24 3.00; Zn 2.14 -0.77 2.10; O -2.31 1.11 2.12; In 1.69 -2.89 -0.64", "imaginary_wavenumber_cm⁻¹": 100, "over_the_lowest_site_eV": {"r²SCAN": 1.25, "HSE06": 1.2, "DD-PBE0": 1.19, "HISS": 1.21, "HSE06, relaxed": 1.2}, "prefactor_from_r²SCAN's_lowest_site_THz": {"100 °C": 0.95, "200 °C": 1.3, "300 °C": 1.7, "400 °C": 2.0}, "share_of_the_network's_resistance_in_r²SCAN": {"100 °C": "25%", "400 °C": "15%"}}, {"step": "the proton turns on its O", "top": "a saddle", "sites": ["InGaZn"], "H_moves_Å": 2.53, "film's_change": {"furthest_move": "O by 0.53 Å", "move_over_0.5_Å": "2 O"}, "hydrogen": [{"nearest_O_Å": 0.959, "next_O_Å": 2.52, "between_those_O_Å": 3.03, "nearest_O's_metals": "Ga at 1.84 Å (4 O), Zn at 1.96 Å (4 O)", "Bader_charge_e": 0.55}], "atoms_within_3.5_Å_of_the_moving_H_xyz": "H 0.00 0.00 0.00; O -0.70 -0.06 0.65; Ga 0.06 -0.01 2.32; Zn -2.20 1.10 0.12; In 1.41 -0.89 -1.85; O 1.52 -2.02 0.02; O 1.86 0.24 2.07; O 0.86 2.71 0.20; O 0.58 0.90 -2.77; O 2.81 0.48 -1.10; O -0.23 -2.12 -2.28; In 2.58 1.66 0.64; O -1.82 2.10 -1.52; Zn 0.27 -2.94 1.21; O 0.05 -1.81 2.80; Zn 2.84 -1.41 1.33; In 0.35 2.83 -1.95", "imaginary_wavenumber_cm⁻¹": 361, "over_the_lowest_site_eV": {"r²SCAN": 1.32, "HSE06": 1.34, "DD-PBE0": 1.33, "HISS": 1.33, "HSE06, relaxed": 1.34}, "prefactor_from_r²SCAN's_lowest_site_THz": {"100 °C": 2.5, "200 °C": 3.3, "300 °C": 4.1, "400 °C": 4.8}, "share_of_the_network's_resistance_in_r²SCAN": {"100 °C": "10%", "400 °C": "8%"}}, {"step": "the proton turns on its O", "top": "a saddle", "sites": ["InGaZn"], "H_moves_Å": 2.51, "film's_change": {"furthest_move": "O by 0.57 Å", "move_over_0.5_Å": "2 O"}, "hydrogen": [{"nearest_O_Å": 0.959, "next_O_Å": 2.53, "between_those_O_Å": 3.02, "nearest_O's_metals": "Ga at 1.84 Å (4 O), Zn at 1.96 Å (4 O)", "Bader_charge_e": 0.55}], "atoms_within_3.5_Å_of_the_moving_H_xyz": "H 0.00 0.00 0.00; O -0.71 -0.07 0.64; Ga 0.03 -0.04 2.32; Zn -2.21 1.09 0.15; In 1.38 -0.93 -1.87; O 1.49 -2.04 0.01; O 1.83 0.22 2.05; O 0.84 2.69 0.17; O 0.53 0.85 -2.77; O 2.77 0.45 -1.10; In 2.57 1.63 0.63; O -0.27 -2.15 -2.31; O -1.83 2.14 -1.50; Zn 0.26 -2.98 1.21; O 0.03 -1.83 2.79; In 0.39 2.77 -1.94; Zn 2.82 -1.42 1.30", "imaginary_wavenumber_cm⁻¹": 331, "over_the_lowest_site_eV": {"r²SCAN": 1.3, "HSE06": 1.26, "DD-PBE0": 1.24, "HISS": 1.17, "HSE06, relaxed": 1.26}, "prefactor_from_r²SCAN's_lowest_site_THz": {"100 °C": 1.6, "200 °C": 2.3, "300 °C": 3.0, "400 °C": 3.6}, "share_of_the_network's_resistance_in_r²SCAN": {"100 °C": "9%", "400 °C": "7%"}, "sets_the_barrier_in": ["HSE06", "DD-PBE0", "HSE06, relaxed"]}, {"step": "the proton moves to another O", "top": "a saddle", "sites": ["InZn3", "In2Ga"], "H_moves_Å": 1.31, "film's_change": {"furthest_move": "O by 0.58 Å", "move_over_0.5_Å": "1 O", "bonds_made": "1 Zn–O"}, "hydrogen": [{"nearest_O_Å": 1.113, "next_O_Å": 1.4, "between_those_O_Å": 2.48, "nearest_O's_metals": "Ga at 1.95 Å (4 O), In at 2.15 Å (5 O), In at 2.45 Å (6 O)", "Bader_charge_e": 0.61}], "atoms_within_3.5_Å_of_the_moving_H_xyz": "H 0.00 0.00 0.00; O 1.00 0.28 -0.40; O -1.34 0.04 0.40; Ga 0.92 1.98 0.55; Zn -1.69 -1.53 -0.72; O -0.08 -2.54 -0.40; In -1.90 1.56 -1.08; O -1.53 -0.37 -2.33; Zn -1.52 0.08 2.38; O -0.76 2.71 0.48; In 0.62 0.37 -2.82; In 2.78 -0.86 -0.05; Ga 0.33 -2.56 1.37; O 1.44 1.36 2.22; O -0.39 -1.54 2.71; O -0.26 2.14 -2.34; O 2.17 -2.30 1.37", "imaginary_wavenumber_cm⁻¹": 373, "over_the_lowest_site_eV": {"r²SCAN": 1.13, "HSE06": 1.17, "DD-PBE0": 1.18, "HISS": 1.21, "HSE06, relaxed": 1.17}, "prefactor_from_r²SCAN's_lowest_site_THz": {"100 °C": 14.0, "200 °C": 11.0, "300 °C": 8.6, "400 °C": 7.6}, "share_of_the_network's_resistance_in_r²SCAN": {"100 °C": "0%", "400 °C": "4%"}, "sets_the_barrier_in": ["HISS"]}], "long-range_barrier_eV": {"r²SCAN": 1.3, "HSE06": 1.26, "DD-PBE0": 1.24, "HISS": 1.21, "HSE06, relaxed": 1.26}, "its_range_across_methods": {"eV": 0.09, "percent_of_their_mean": 7}, "that_barrier_plus_the_lowest_site's_formation_energy_eV": {"r²SCAN": 0.09, "HSE06": 0.29, "DD-PBE0": 0.68, "HISS": 0.66, "HSE06, relaxed": 0.33}, "level_(+1/−1)_between_the_lowest_forms,_with_H⁻_alone_at_−1,_from_the_conduction_edge_eV": {"r²SCAN": 0.94, "HSE06": 0.8, "DD-PBE0": 0.4, "HISS": 0.43, "HSE06, relaxed": 0.77}, "that_level_with_the_lower_of_H⁻_and_a_hydroxyl_beside_two_trapped_electrons_eV": {"r²SCAN": 0.91, "HSE06": 0.77, "DD-PBE0": 0.38, "HISS": 0.43, "HSE06, relaxed": 0.74}, "methods_agree_on_that_one's_sign": true, "diffusivity": {"100 °C": {"log10_of_D_in_cm²/s": {"r²SCAN": -19.1, "HSE06": -19.1, "DD-PBE0": -19.0, "HISS": -18.5, "HSE06, relaxed": -19.0}, "range_in_decades": 0.7, "log10_of_D_at_the_edge": "the same", "proton's_over_deuteron's_in_r²SCAN": 1.0}, "200 °C": {"log10_of_D_in_cm²/s": {"r²SCAN": -15.4, "HSE06": -15.4, "DD-PBE0": -15.3, "HISS": -15.1, "HSE06, relaxed": -15.3}, "range_in_decades": 0.4, "log10_of_D_at_the_edge": "the same", "proton's_over_deuteron's_in_r²SCAN": 1.0}, "300 °C": {"log10_of_D_in_cm²/s": {"r²SCAN": -13.0, "HSE06": -13.0, "DD-PBE0": -12.9, "HISS": -12.8, "HSE06, relaxed": -13.0}, "range_in_decades": 0.2, "log10_of_D_at_the_edge": "the same", "proton's_over_deuteron's_in_r²SCAN": 1.1}, "400 °C": {"log10_of_D_in_cm²/s": {"r²SCAN": -11.3, "HSE06": -11.3, "DD-PBE0": -11.3, "HISS": -11.2, "HSE06, relaxed": -11.3}, "range_in_decades": 0.1, "log10_of_D_at_the_edge": "the same", "proton's_over_deuteron's_in_r²SCAN": 1.1}}, "Arrhenius_fit_of_D": {"activation_energy_eV": {"r²SCAN": 1.3, "HSE06": 1.29, "DD-PBE0": 1.29, "HISS": 1.2, "HSE06, relaxed": 1.29}, "log10_of_D0_in_cm²/s": {"r²SCAN": -1.6, "HSE06": -1.6, "DD-PBE0": -1.6, "HISS": -2.2, "HSE06, relaxed": -1.7}}, "notes": ["In the search, the defect was undone at 39 minima of charge +1, and the film gained under 0.05 eV at each.", "Of the minima that the fit picked, 1 was passed over for a likely gain of the film's, which wasn't added back."], "run_times": ["rough r²SCAN relaxations of a search, in our DFT code, 45 runs (168 atoms): 50 to 202 s each on 4 vCPUs (AMD EPYC, Intel Xeon).", "rough r²SCAN searches for saddles, from guesses or nudged elastic bands, with their descents, in our DFT code, 120 runs (169 atoms): 649 to 5,307 s each on 4 vCPUs (AMD EPYC, Intel Xeon).", "rough r²SCAN searches for saddles, from guesses or nudged elastic bands, with their descents, in our DFT code, 11 runs (169 atoms): 106 to 551 s each on 8 vCPUs (AMD EPYC, Intel Xeon).", "r²SCAN relaxation and single point, in our DFT code, 5 runs (169 atoms): 12 to 16 s each on one H200.", "single points in HSE06, DD-PBE0, HISS, with the search for lower states, in our DFT code, 17 runs (169 atoms): 36 to 69 s each on one H200.", "HSE06 relaxation and single point, in our DFT code, 5 runs (169 atoms): 20 to 31 s each on one H200.", "the whole cell's rough r²SCAN force constants, by finite differences, in our DFT code, 17 runs (169 atoms): 123 to 179 s each on one H200.", "r²SCAN saddle search and single point, in our DFT code, 12 runs (169 atoms): 13 to 25 s each on one H200.", "HSE06 saddle search and single point, in our DFT code, 12 runs (169 atoms): 25 to 46 s each on one H200.", "the molecule H₂ in each method, in our DFT code (2 atoms): 149 s on 8 vCPUs (AMD EPYC)."]}